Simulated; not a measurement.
{"formula": "Mn4NiAl5", "space_group": "P4/mmm", "property": "magnetic ground state among collinear orders", "method": {"name": "r²SCAN", "program": "dft", "known_error": "On metals of V to Ni other than oxides and halides in our tests, it told rightly whether a magnet has a net moment or is an antiferromagnet in 82 of 96, made strong magnets' net moments 14% too large on average, and gave moments to 13 of 22 that have no magnetic order. Its competing phases and elements may have used any of our builds. Put on one zero, their energies agreed within 0.13 meV per atom in nine of ten, but about one magnetic run in fifty ended in another state."}, "notes": ["The moments are spins alone, and a site's is that within a sphere whose radius is about 0.4 of its atom's shortest bond.", "A label such as Mn1 counts that element's sites, in the structure's order.", "Plain r²SCAN's moments in the antiferromagnetic metals that we tested were about right where the measured ones are large, but 1 to 2 μB too high where those are about 2 μB or less. Plain r²SCAN also gives moments, small or large, to many metals that have no magnetic order.", "r²SCAN's large moments on Mn made several metals' volumes over 5% too large in our tests."], "caution": "Some of these results are doubtful; see the notes after them.", "structure": {"cell": {"a": 2.789, "c": 17.241}, "sites": [["Mn", "2g", 0, 0, 0.1899], ["Mn", "2g", 0, 0, 0.3968], ["Ni", "1a", 0, 0, 0], ["Al", "1d", 0.5, 0.5, 0.5], ["Al", "2h", 0.5, 0.5, 0.0868], ["Al", "2h", 0.5, 0.5, 0.2935]], "relaxed_in": "r²SCAN", "starting_structure": "a guess, made by putting other elements into another crystal's structure, and relaxing or resizing it with learned potentials"}, "values": {"magnetic_order": "antiferromagnetic", "kind_of_order_is_decided_in_this_method": true, "net_moment_μB_per_formula_unit": 0.0, "site_moments_μB": {"Mn1": [3.11, -3.11], "Mn2": [3.14, -3.14], "Al2": [0.06, -0.06]}, "list_of_orders": [{"order": "the ground state's order (spins opposed in none of the Mn1–Mn1 pairs at 2.74 Å, all of the Mn2–Mn2 pairs at 3.59 Å, all of the Mn1–Mn2 pairs at 3.61 Å and none of the Mn1–Mn1 pairs at 6.65 Å)", "energy_meV_per_magnetic_atom": -24}, {"order": "spins opposed in none of the Mn1–Mn1 pairs at 2.74 Å, none of the Mn2–Mn2 pairs at 3.59 Å, all of the Mn1–Mn2 pairs at 3.61 Å and none of the Mn1–Mn1 pairs at 6.65 Å", "energy_meV_per_magnetic_atom": -16.8}, {"order": "spins opposed in none of the Mn1–Mn1 pairs at 2.74 Å, all of the Mn2–Mn2 pairs at 3.59 Å, all of the Mn1–Mn2 pairs at 3.61 Å and all of the Mn1–Mn1 pairs at 6.65 Å", "energy_meV_per_magnetic_atom": -14.8}, {"order": "parallel spins", "energy_meV_per_magnetic_atom": 0}, {"order": "spins opposed in all of the Mn1–Mn1 pairs at 2.74 Å, none of the Mn2–Mn2 pairs at 3.59 Å, none of the Mn1–Mn2 pairs at 3.61 Å and none of the Mn1–Mn1 pairs at 6.65 Å", "energy_meV_per_magnetic_atom": 70}]}, "measured": ["Measured on Ni0.2Mn0.8Al (alloy, Pm-3m): saturation moment per atom 0.62 μB (4 K, vibrating sample magnetometry)."], "ground_state": {"method": "r²SCAN", "program": "dft", "energy_above_hull_meV_per_atom": 5}, "notes_on_the_results": {"notes": ["By their coarse meshes of k-points, the list's energies can be several meV off.", "Spins are parallel out to 2.79 Å, and opposed in all of the Mn2–Mn2 pairs at 3.56 Å and in all of the Mn1–Mn2 pairs at 3.57 Å.", "This is the lowest state found from 27 collinear starts. The list's distances and energies, per Mn, are from rougher runs with fewer k-points, on the structure relaxed from parallel spins. With the two compared states relaxed and with the full k-points, this state lies 35 meV per Mn below parallel spins. The list leaves out further states, from −14.5 up."]}}